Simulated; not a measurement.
{"formula": "CaYPdAu", "space_group": "F-43m", "property": "Bader charges", "method": {"name": "r²SCAN, with Bader's analysis of the density", "program": "our DFT code", "known_error": "In our tests on over 100 crystals, our DFT code's and VASP's mean charges of an element differed by 0.01 e in the median, and by about 0.3 e at most, in perchlorates, where our DFT code's match a calculation with all the electrons."}, "notes": ["A Bader charge is not an oxidation state: in a salt it's usually smaller, and in an alloy it also counts how the atoms share the space.", "Our own script averages the atoms' charges, and gives any maximum of the density on a bond between two like atoms of a non-metal or metalloid to those atoms.", "Electrons between the atoms, as in an electride, count as an atom's unless the density has a maximum there.", "The values leave out spin–orbit coupling."], "values": {"mean_charges_e": {"Ca": 1.35, "Y": 1.69, "Pd": -1.44, "Au": -1.6}, "mean_basin_volumes_Å3": {"Ca": 13.1, "Y": 16.0, "Pd": 28.4, "Au": 31.0}}, "structure": {"cell": {"a": 7.073}, "sites": [["Ca", "4a", 0, 0, 0], ["Y", "4b", 0.5, 0.5, 0.5], ["Pd", "4c", 0.25, 0.25, 0.25], ["Au", "4d", 0.75, 0.75, 0.75]], "relaxed_in": "r²SCAN", "starting_structure": "a calculated one from the Alexandria database"}, "ground_state": {"method": "r²SCAN", "program": "our DFT code", "energy_above_hull_meV_per_atom": 70, "magnetic_order": "none"}, "run_times": {"this_property": ["Our DFT code, r²SCAN single point with Bader charges (4 atoms, 13×13×13 k-mesh): 23 s on 4 vCPUs (Intel Xeon)."]}}